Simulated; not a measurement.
{"formula": "CoGa2Se4", "space_group": "I-4", "property": "band gap and magnetic moments under pressure", "method": {"name": "r²SCAN, from cells of slightly less and more volume with the shape and atoms relaxed, at 0 K", "program": "dft", "known_error": "In our tests of r²SCAN on nine mostly stiff crystals without moments, the gap's dE/d ln V was on average 1.0 eV from the measured one and its dE/dP 7 meV per GPa, though a soft crystal's error per GPa can be many times that, and those tests say nothing of a magnet's slopes."}, "notes": ["The remaining notes are on the crystal's structure and ground state.", "r²SCAN can choose the wrong magnetic order, or give one to a crystal that really has none."], "caution": "Some of these results are doubtful; see the notes after them.", "values": {"gap_slope_with_pressure_meV_per_GPa": -35.6, "gap_slope_with_log_volume_eV": 1.56, "least_direct_gap_slope_with_log_volume_eV": 0.66, "log_moment_slope_with_log_volume": 0.13, "hydrostatic_bulk_modulus_GPa": 43.7}, "structure": {"cell": {"a": 5.534, "c": 10.927}, "sites": [["Co", "2a", 0, 0, 0], ["Ga", "2b", 0, 0, 0.5], ["Ga", "2c", 0, 0.5, 0.25], ["Se", "8g", 0.2387, 0.2596, 0.8698]], "relaxed_in": "r²SCAN", "starting_structure": "a calculated one from the Alexandria database"}, "ground_state": {"method": "r²SCAN", "program": "dft", "energy_above_hull_meV_per_atom": 0, "band_gap_eV": 1.44, "magnetic_order": "antiferromagnetic"}, "notes_on_the_results": {"notes": ["With 2% less and more volume (steps of 0.02 in ln V), and the shape and atoms relaxed, in the same magnetic order, the pressure changes by +0.91 and −0.83 GPa, which is a bulk modulus of 43.7 GPa. Each 1% of volume changes a by 0.36% and c by 0.28%.", "The r²SCAN gap changes by −33 meV when squeezed and by +30 meV when stretched, so dE/d ln V is 1.56 eV and dE/dP is −35.6 meV per GPa.", "The least direct gap changes by −15 meV when squeezed and by +11 meV when stretched, so its dE/d ln V is 0.66 eV and its dE/dP is −15.1 meV per GPa.", "The integral of the spin density's size, which is 0.41 μB per atom, changes by −0.26% when squeezed and by +0.24% when stretched, so d ln m/d ln V is 0.13.", "A slope of under 1 eV in the volume is within the method's error, so even its sign is unsure.", "The remaining notes are on the crystal's structure and ground state.", "Without a U, the gap in r²SCAN of a compound with moments on an open d shell can be several times too narrow."]}, "run_times": {"this_property": ["r²SCAN relaxation in a fixed cell, 9 runs (14 atoms, 126 k-points, spin-polarised): from 50 s (1 step) to 99 s (4 steps) on 16 vCPUs (AMD EPYC), summing to 13 min.", "r²SCAN single point with band energies, 3 runs (14 atoms, 126 k-points, bands at 60 k-points, spin-polarised): 54 to 62 s each on 16 vCPUs (AMD EPYC), summing to 2.9 min.", "Together these used 4.1 vCPU-hours."]}}